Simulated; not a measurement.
{"formula": "CsTmZnTe3", "space_group": "Cmcm", "property": "relaxed structure and ground state", "method": {"name": "LDA", "program": "our DFT code", "in_general": "The crystal is relaxed with density functional theory in our DFT code, a plane-wave PAW code, using LDA, the local density approximation, with spin. DFT starts from a learned potential's guess (PET-MAD or PET-OMat) where that lies near the starting structure, and from the starting structure too where the guess goes far. A few collinear magnetic orders are tried wherever a moment survives, and the relaxation keeps the starting symmetry unless such an order lowers it. All this is at 0 K, for perfectly ordered crystals, without zero-point energy, spin–orbit coupling, a Hubbard U or long-range dispersion forces.", "caveats": ["Holding 4f in the core can leave false steps in formation energy against La and Lu, which keep it in the valence. We haven't measured them in LDA. A frozen 4f shell overstates the lanthanides' contraction. In our r²SCAN tests against measured cells, insulators' volumes were typically 2% too large with Pr or Nd and 1 to 2% too small with Dy to Tm, against 0.5% too large with Y, La or Lu.", "Spin–orbit coupling, which is left out, may narrow this gap. In our tests on 257 tellurides, pooled over methods from PBE and r²SCAN to hybrids and G₀W₀, it took 0.2 eV off the gap in the median, and up to 0.6.", "Its PAW files were made for PBE, and in tests two programs' LDA formation energies typically differed by 0.01 eV per atom, and by 0.02 in oxides.", "Our PAW files hold the 4f electrons of Tm in the core, as those of a trivalent ion, so its 4f moments and levels are left out unless a method treats that shell by name."]}, "notes": ["Tm is calculated as trivalent, with its 4f electrons held in the core, so their moment and levels are left out. Its PAW file is pslibrary's, regenerated by Quantum ESPRESSO 7.5's atomic code with an added f projector that was set by agreement with VASP.", "Holding 4f in the core can leave false steps in formation energy against La and Lu, which keep it in the valence. We haven't measured them in LDA. A frozen 4f shell overstates the lanthanides' contraction. In our r²SCAN tests against measured cells, insulators' volumes were typically 2% too large with Pr or Nd and 1 to 2% too small with Dy to Tm, against 0.5% too large with Y, La or Lu."], "structure": {"cell": {"a": 4.257, "b": 16.357, "c": 11.253}, "sites": [["Cs", "4c", 0, 0.2536, 0.25], ["Tm", "4a", 0, 0, 0], ["Zn", "4c", 0, 0.5384, 0.25], ["Te", "4c", 0, 0.9391, 0.25], ["Te", "8f", 0, 0.3769, 0.5546]], "relaxed_in": "LDA", "starting_structure": "a measured one from the Crystallography Open Database", "before_relaxation": {"space_group": "Cmcm", "cell": {"a": 4.347, "b": 16.712, "c": 11.516}, "sites": [["Cs", "4c", 0, 0.2551, 0.25], ["Tm", "4a", 0, 0, 0], ["Zn", "4c", 0, 0.5396, 0.25], ["Te", "4c", 0, 0.9411, 0.25], ["Te", "8f", 0, 0.3784, 0.5545]]}}, "values": {"volume_Å3_per_atom": 32.65, "density_g_per_cm3": 6.36, "formation_energy_eV_per_atom": -1.079, "band_gap_eV": 1.13, "least_direct_gap_eV": 1.15, "magnetic_order_without_4f_moments": "none"}, "measured": ["Measured at 153 K: a = 4.347 Å, b = 16.712 Å and c = 11.516 Å (Yao et al., Inorganic Chemistry, 2004; COD 4312037). The relaxed volume is 6.3% smaller. In the measured cell, the relaxed fractional coordinates put every atom within 0.04 Å of its measured place."], "notes_on_the_results": {"notes": ["Relaxed CsTmZnTe₃: space group Cmcm, 12 atoms in the primitive cell, 32.65 Å³ per atom, 6.36 g/cm³", "Neighbours: Cs has 8 Te (2 at 3.71, 4 at 3.73 and 2 at 3.98 Å). Tm has 6 Te (2 at 2.98 and 4 at 2.99 Å) [TmTe₆ octahedron]. Zn has 4 Te (2 at 2.60 and 2 at 2.68 Å) [ZnTe₄ tetrahedron, angles 105 to 116°]. Te1 has 2 Zn at 2.68 Å (105° apart), 2 Tm at 2.98 Å and 2 Cs at 3.71 Å. Te2 has 1 Zn at 2.60 Å, 2 Tm at 2.99 Å and 3 Cs (2 at 3.73 and 1 at 3.98 Å). The shortest Tm–Zn distance is 3.58 Å.", "Formation energy: −1.079 eV per atom, from bcc Cs (space group Im-3m), hcp Tm (space group P6_3/mmc), hcp Zn (space group P6_3/mmc) and trigonal Te (space group P3_121).", "Magnetism: no moments survive from a start with parallel spins. Tm's 4f moment is left out, since its 4f electrons are held in the core.", "Band gap (LDA): 1.13 eV, indirect, from Γ to the zone-boundary point k = (0, 1, 0). The least direct gap is 1.15 eV, at Γ. Spin–orbit coupling, which is left out, may narrow this gap. In our tests on 257 tellurides, pooled over methods from PBE and r²SCAN to hybrids and G₀W₀, it took 0.2 eV off the gap in the median, and up to 0.6. Here k is in the reciprocal axes of the conventional cell."]}, "run_times": {"this_calculation": ["Our DFT code, LDA single point, 2 runs (12 atoms): 18 s (120 k-points) and 26 s (24 k-points, spin-polarised) on 4 vCPUs (Intel Xeon).", "Our DFT code, LDA relaxation (12 atoms, 24 k-points, 9 steps): 67 s on 4 vCPUs (Intel Xeon).", "Our DFT code, LDA single point with band energies, 2 runs (12 atoms, 24 k-points): 12 s (bands at 8 k-points) and 24 s (bands at 49 k-points) on 4 vCPUs (Intel Xeon).", "Together these used 9.8 vCPU-minutes."]}}